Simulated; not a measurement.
{"formula": "CaCu5In2", "space_group": "Immm", "property": "electric field gradients and quadrupole couplings", "method": {"name": "r²SCAN", "program": "dft", "known_error": "In our tests on 74 crystals, 83 quadrupole couplings of various elements lay typically 10% from the measured ones, and within 25% four times in five, though small ones can be far off."}, "notes": ["The gradients are for atoms at rest. Vzz is the tensor's principal value of largest size. A coupling is the size of eQVzz/h, for the isotope's tabulated quadrupole moment Q (Stone, IAEA, INDC(NDS)-0833, 2021). A site's number counts its element's sites in the structure's order.", "Spin–orbit coupling is left out, which can move the gradients at and beside In. In our tests it moved some heavy elements' by next to nothing, and Bi's in Bi₂Se₃ by over half."], "caution": "Some of these results are doubtful; see the notes after them.", "values": {"sites": {"Ca": {"Vzz_1e21_V_per_m2": 2.4, "asymmetry": 0.25, "isotope": "43Ca", "quadrupole_coupling_size_MHz": 2.37, "highest_NQR_line_MHz": 0.504}, "Cu1": {"Vzz_1e21_V_per_m2": 2.06, "asymmetry": 0.58, "Vzz_axis": "along b", "isotope": "63Cu", "quadrupole_coupling_size_MHz": 11.0, "highest_NQR_line_MHz": 5.78}, "Cu2": {"Vzz_1e21_V_per_m2": -1.67, "asymmetry": 0.91, "Vzz_axis": "at 19° to its shortest bond (to Cu)", "isotope": "63Cu", "quadrupole_coupling_size_MHz": 8.89, "highest_NQR_line_MHz": 5.03}, "In": {"Vzz_1e21_V_per_m2": -13.2, "asymmetry": 0.2, "isotope": "115In", "quadrupole_coupling_size_MHz": 247, "highest_NQR_line_MHz": 41.1}}}, "structure": {"cell": {"a": 3.821, "b": 6.591, "c": 11.149}, "sites": [["Ca", "2a", 0, 0, 0], ["Cu", "2d", 0.5, 0, 0.5], ["Cu", "8l", 0, 0.1825, 0.3907], ["In", "4j", 0.5, 0, 0.2524]], "relaxed_in": "r²SCAN", "starting_structure": "a guess, made by putting other elements into a known structure and scaling its cell"}, "ground_state": {"method": "r²SCAN", "program": "dft", "energy_above_hull_meV_per_atom": 159, "magnetic_order": "none"}, "notes_on_the_results": {"notes": ["By Löwdin's projections, Cu1's d orbitals hold 9.78 electrons, and dxy + dx²−y² − (dxz + dyz)/2 − dz² is −0.03, with z along the axis of Vzz; Cu2's d orbitals hold 9.78 electrons, and dxy + dx²−y² − (dxz + dyz)/2 − dz² is +0.01, with z along the axis of Vzz. These counts move charge from anions to cations, so they compare only between sites with like neighbours, and to about 0.03 electron. A positive imbalance makes Vzz more positive, but uneven p orbitals, which aren't counted, often outweigh it.", "At Ca and In, a coarser mesh of k-points may change the gradient by up to a quarter, or by 0.04 × 10²¹ V/m² where it is small.", "Where the asymmetry is near 1, Vzz's sign and axis say little."]}, "run_times": {"this_property": ["r²SCAN single point with electric field gradients, 2 runs (8 atoms): 12 s (1,296 k-points) and 28 s (3,072 k-points) on 16 vCPUs (AMD EPYC).", "r²SCAN single point (8 atoms, 648 k-points): 34 s on 4 vCPUs (AMD EPYC).", "Together these used 13 vCPU-minutes."]}}